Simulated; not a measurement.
{"formula": "NaNbN2", "space_group": "R-3m", "property": "phonon spectrum", "method": {"name": "harmonic phonons by finite displacements in r²SCAN", "program": "Our DFT code for the forces and phonopy 4.13 for the interpolation, with our own scripts for the force constants and sums", "known_error": "In our tests of r²SCAN, 11 of 136 crystals with a measured structure had an imaginary mode, and in 7 crystals whose lowest mode was at 20i to 73i cm⁻¹, VASP's lay within 9 cm⁻¹ of it."}, "notes": ["The force constants are from frozen waves at 8 distinct wavevectors, on a superlattice that is at least 12 Å across.", "The LO–TO splitting is from Born charges and ε∞ found by perturbation theory in our DFT code with r²SCAN.", "The zone's boundary is listed only where a wave doubles the cell.", "The dispersion's lines are in the reciprocal axes of the conventional cell, and run from Γ up to the wave that doubles the primitive cell. A point with * is interpolated, which is least sure for the lowest branches, and can make a real mode imaginary. At ζ = 0 the longitudinal modes have their shift for that direction.", "A negative frequency is an imaginary one.", "Wavevectors q are in the reciprocal axes of the conventional cell.", "The remaining notes are on the crystal's structure and ground state.", "A real form can lie above another if it is made at high pressure or temperature. DFT can also misrank two forms, as r²SCAN puts rutile above anatase, and hcp Co above bcc.", "The gap in r²SCAN is typically 20 to 30% too narrow, by our tests."], "caution": "Some of these results are doubtful; see the notes after them.", "values": {"has_imaginary_modes": true, "most_imaginary_frequency_cm-1": -155, "most_imaginary_at": "q = (0, 1/2, 1)", "highest_frequency_cm-1": 691, "optical_frequencies_at_gamma_cm-1": [-140, -140, 191, 191, 278, 496, 523, 523, 661], "frequencies_at_zone_boundary_cm-1": {"q = (0, 1/2, 1)": [-155, -111, 180, 232, 254, 337, 399, 438, 449, 496, 571, 691], "q = (1/2, 0, 1/2)": [-152, -96, 178, 243, 256, 331, 396, 446, 452, 519, 557, 688], "q = (0, 0, 3/2)": [-117, -117, 91, 91, 133, 154, 154, 298, 523, 523, 614, 665]}, "dispersion_cm-1": {"(ζ, 0, 0)": {"ζ = 0": [-140, 0, 0, 0, 157, 191, 278, 496, 523, 523, 630, 661], "ζ = 3/8*": [-138, 47, 174, 241, 254, 300, 349, 409, 477, 539, 569, 685], "ζ = 3/4": [-115, 122, 161, 217, 224, 275, 283, 386, 490, 549, 596, 667], "ζ = 9/8*": [-113, 110, 143, 151, 173, 183, 258, 437, 479, 509, 637, 661], "ζ = 3/2": [-155, -111, 180, 232, 254, 337, 399, 438, 449, 496, 571, 691]}, "(ζ, ζ, 0)": {"ζ = 0": [-140, 0, 0, 0, 157, 191, 278, 496, 523, 523, 630, 661], "ζ = 1/6*": [-78, 127, 171, 215, 263, 265, 332, 373, 486, 556, 591, 664], "ζ = 1/4": [-95, 181, 202, 236, 246, 304, 399, 412, 477, 549, 550, 678], "ζ = 1/3*": [-113, 222, 223, 236, 273, 274, 435, 440, 445, 544, 545, 690], "ζ = 1/2": [-155, -111, 180, 232, 254, 337, 399, 438, 449, 496, 571, 691]}, "(0, 0, ζ)": {"ζ = 0": [-140, -140, 0, 0, 0, 191, 191, 329, 523, 523, 616, 661], "ζ = 3/8*": [-137, -137, 26, 26, 48, 187, 187, 325, 523, 523, 615, 662], "ζ = 3/4*": [-129, -129, 52, 52, 90, 177, 177, 314, 523, 523, 614, 663], "ζ = 9/8*": [-121, -121, 78, 78, 121, 163, 163, 303, 523, 523, 614, 665], "ζ = 3/2": [-117, -117, 91, 91, 133, 154, 154, 298, 523, 523, 614, 665]}}, "density_of_states": {"bin_width_cm-1": 40, "percent_of_modes": [0, 1, 3, 4, 8, 10, 10, 5, 3, 6, 6, 5, 5, 8, 4, 2, 5, 4], "percent_imaginary": 9.5}, "mean_frequency_cm-1": null, "zero_point_energy_meV_per_atom": null, "vibrational_entropy_J_per_K_mol_atoms": null, "isochoric_heat_capacity_J_per_K_mol_atoms": null}, "structure": {"cell": {"a": 3.126, "c": 16.883}, "sites": [["Na", "3a", 0, 0, 0], ["Nb", "3b", 0, 0, 0.5], ["N", "6c", 0, 0, 0.2312]], "relaxed_in": "r²SCAN", "starting_structure": "a calculated one from the Materials Project"}, "ground_state": {"method": "r²SCAN", "program": "our DFT code", "energy_above_hull_meV_per_atom": 12, "magnetic_order": "none"}, "notes_on_the_results": {"notes": ["There are imaginary modes at 8 of the 8 wavevectors that were calculated. The lowest calculated mode is 155i cm⁻¹ at q = (0, 1/2, 1). It has 89% of its kinetic energy on Nb, and moves the atoms mostly perpendicular to c. Nb moves furthest. So the crystal would distort at 0 K, unless zero-point motion prevents it. Heat can make such a structure stable, which harmonic phonons can't show.", "The optical frequencies at Γ are without the shift of the longitudinal modes, which takes none above the highest.", "The sums over the modes don't count as values, since they need every mode to be real. With every imaginary mode, which is 9.5% of all, taken as a real one of the same size, the sums over the zone give a mean frequency of 347 cm⁻¹, a zero-point energy of 64.5 meV per atom, and at 298 K an entropy of 19.6 and a heat capacity of 19.3 J/(K·mol of atoms). The lowest gap in the spectrum runs from 639 to 658 cm⁻¹.", "The remaining notes are on the crystal's structure and ground state.", "The crystal lies 12 meV per atom above another structure of this formula, one from our own calculations in space group P2/c."]}, "run_times": {"this_property": ["Our DFT code, r²SCAN single point, 26 runs: from 6 s (4 atoms, 512 k-points) to 53 s (16 atoms, 128 k-points) on 4 vCPUs, summing to 7.2 min.", "Our DFT code, r²SCAN single point, 8 runs (16 atoms, 128 k-points): 7 to 13 s each on 16 vCPUs, summing to 81 s.", "Our DFT code, r²SCAN DFPT permittivity and Born charges with their ground state (4 atoms, 338 k-points, further k-points of its own for the field's response): 11 s on 4 vCPUs (Intel Xeon 6975P-C).", "phonopy, phonon spectrum and thermal properties from given force constants (4 atoms): 3 s on 4 vCPUs (AMD EPYC).", "phonopy, phonon density of states from given force constants (4 atoms): 2 s on 4 vCPUs (AMD EPYC).", "phonopy, phonon dispersion from given force constants (4 atoms): 1 s on 4 vCPUs (AMD EPYC).", "Together these used 51 vCPU-minutes."]}}